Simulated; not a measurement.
{"series": "The ions of Hf(thf)X4, in the gas", "what_changes": "the ligand X", "about": "These values are gathered from the members' own records, and the series may have further members that aren't given here. A pair of members is compared in the methods that have both. The methods disagree on it if two put it in opposite orders, each by more than any stated margin, and it's otherwise too close to tell if one is within that margin. Signs are counted likewise. A percentage is null where the mean size is within the margin. Agreement between methods doesn't show that they're right.", "quantities": [{"quantity": "the vertical ionisation energy, in eV", "methods_and_checks": ["Single points in PySCF, in a triple-zeta basis with diffuse functions (quadruple zeta for CCSD(T)), on ωB97X-D3(BJ) structures, with a shared spin–orbit shift and, unless the value is vertical, zero-point energy. A member may never have been made. The check that follows covers only the members that are marked as within it. On 24 measured vertical ionisation energies of transition metals' compounds (d⁰ and d¹⁰ halides and oxides, metallocenes and two carbonyls), ωB97M-V is off by a mean of 0.22 eV (2.3%), which passes the limit of 5% that was set beforehand, as do its trends."], "members": [{"member": "HfF4(thf) (X = F)", "ωB97M-V": 11.19, "PBE0-D3(BJ)": 10.96, "r²SCAN-D4": 10.66, "B2GP-PLYP-D3(BJ)": 11.33}, {"member": "HfCl4(thf) (X = Cl)", "ωB97M-V": 10.82, "PBE0-D3(BJ)": 10.27, "r²SCAN-D4": 9.85, "B2GP-PLYP-D3(BJ)": 10.78}, {"member": "Hf(OMe)4(thf) (X = OMe, methoxo)", "ωB97M-V": 9.24, "PBE0-D3(BJ)": 8.62, "r²SCAN-D4": 8.14, "B2GP-PLYP-D3(BJ)": 9.08}], "agreement": {"margin": 0.05, "all methods": {"on_each_member's_sign": {"agree": 3, "disagree": 0}, "on_each_pair's_order": {"agree": 3, "disagree": 0}}, "PBE0-D3(BJ) against ωB97M-V": {"on_each_member's_sign": {"agree": 3, "disagree": 0}, "on_each_pair's_order": {"agree": 3, "disagree": 0}, "mean_difference": -0.467, "mean_absolute_difference_as_percent_of_the_mean_size": 4.5, "mean_absolute_difference_in_changes_between_members_as_percent_of_their_mean_size": 20.0}, "r²SCAN-D4 against ωB97M-V": {"on_each_member's_sign": {"agree": 3, "disagree": 0}, "on_each_pair's_order": {"agree": 3, "disagree": 0}, "mean_difference": -0.867, "mean_absolute_difference_as_percent_of_the_mean_size": 8.3, "mean_absolute_difference_in_changes_between_members_as_percent_of_their_mean_size": 29.2}, "B2GP-PLYP-D3(BJ) against ωB97M-V": {"on_each_member's_sign": {"agree": 3, "disagree": 0}, "on_each_pair's_order": {"agree": 3, "disagree": 0}, "mean_difference": -0.02, "mean_absolute_difference_as_percent_of_the_mean_size": 1.1, "mean_absolute_difference_in_changes_between_members_as_percent_of_their_mean_size": 15.4}}}, {"quantity": "the adiabatic ionisation energy, in eV", "methods_and_checks": ["Single points in PySCF, in a triple-zeta basis with diffuse functions (quadruple zeta for CCSD(T)), on ωB97X-D3(BJ) structures, with a shared spin–orbit shift and, unless the value is vertical, zero-point energy. A member may never have been made. Each ion has the lowest form that any start reached. Other isomers weren't searched for, and may lie lower. The check that follows covers only the members that are marked as within it. On 23 measured adiabatic ionisation energies of transition metals' compounds (small oxides, carbonyls, Cp compounds and three monofluorides), ωB97M-V is off by a mean of 0.22 eV (2.9%), which passes the limit of 5% that was set beforehand, as do its trends."], "members": [{"member": "HfF4(thf) (X = F)", "note": "HfF4(thf)⁺ has 1 stretched or broken Hf–O bond (4.26 Å). Without the long bond, its pieces are HfF4 (Hirshfeld charge +0.08) and C4H8O (Hirshfeld charge +0.92). So this value isn't comparable with an intact ion's.", "ωB97M-V": 10.03, "PBE0-D3(BJ)": 9.75, "r²SCAN-D4": 9.68, "B2GP-PLYP-D3(BJ)": 10.18}, {"member": "HfCl4(thf) (X = Cl)", "ωB97M-V": 9.66, "PBE0-D3(BJ)": 9.44, "r²SCAN-D4": 9.4, "B2GP-PLYP-D3(BJ)": 9.61}, {"member": "Hf(OMe)4(thf) (X = OMe, methoxo)", "ωB97M-V": 8.0, "PBE0-D3(BJ)": 7.81, "r²SCAN-D4": 7.7, "B2GP-PLYP-D3(BJ)": 8.01}], "agreement": {"margin": 0.05, "all methods": {"on_each_member's_sign": {"agree": 3, "disagree": 0}, "on_each_pair's_order": {"agree": 3, "disagree": 0}}, "PBE0-D3(BJ) against ωB97M-V": {"on_each_member's_sign": {"agree": 3, "disagree": 0}, "on_each_pair's_order": {"agree": 3, "disagree": 0}, "mean_difference": -0.23, "mean_absolute_difference_as_percent_of_the_mean_size": 2.5, "mean_absolute_difference_in_changes_between_members_as_percent_of_their_mean_size": 4.4}, "r²SCAN-D4 against ωB97M-V": {"on_each_member's_sign": {"agree": 3, "disagree": 0}, "on_each_pair's_order": {"agree": 3, "disagree": 0}, "mean_difference": -0.303, "mean_absolute_difference_as_percent_of_the_mean_size": 3.3, "mean_absolute_difference_in_changes_between_members_as_percent_of_their_mean_size": 4.4}, "B2GP-PLYP-D3(BJ) against ωB97M-V": {"on_each_member's_sign": {"agree": 3, "disagree": 0}, "on_each_pair's_order": {"agree": 3, "disagree": 0}, "mean_difference": 0.0367, "mean_absolute_difference_as_percent_of_the_mean_size": 0.8, "mean_absolute_difference_in_changes_between_members_as_percent_of_their_mean_size": 9.9}}}, {"quantity": "the adiabatic electron affinity, in eV", "methods_and_checks": ["Single points in PySCF, in a triple-zeta basis with diffuse functions (quadruple zeta for CCSD(T)), on ωB97X-D3(BJ) structures, with a shared spin–orbit shift and, unless the value is vertical, zero-point energy. A member may never have been made. Each ion has the lowest form that any start reached. Other isomers weren't searched for, and may lie lower. The check that follows covers only the members that are marked as within it. On 36 measured adiabatic electron affinities of transition metals' compounds (mostly oxides and carbonyls, with only two halides), ωB97M-V is off by a mean of 0.20 eV (9.8%), which passes the limit of 12% that was set beforehand, as do its trends."], "members": [{"member": "HfF4(thf) (X = F)", "note": "In ωB97M-V the anion lies above the neutral and a free electron, so it's at best metastable. The methods disagree on the form of HfF4(thf)⁻: another is lower in PBE0-D3(BJ), by up to 0.13 eV.", "ωB97M-V": -0.42, "PBE0-D3(BJ)": -0.4, "r²SCAN-D4": -0.38, "B2GP-PLYP-D3(BJ)": -0.42}, {"member": "HfCl4(thf) (X = Cl)", "ωB97M-V": 0.64, "PBE0-D3(BJ)": 0.58, "r²SCAN-D4": 0.57, "B2GP-PLYP-D3(BJ)": 0.49}, {"member": "Hf(OMe)4(thf) (X = OMe, methoxo)", "note": "No form of Hf(OMe)4(thf)⁻ was found that holds its electron and lies less than 1 eV above Hf(OMe)4(thf), in ωB97X-D3(BJ) and without zero-point energy."}], "agreement": {"margin": 0.05, "all methods": {"on_each_member's_sign": {"agree": 2, "disagree": 0}, "on_each_pair's_order": {"agree": 1, "disagree": 0}}, "PBE0-D3(BJ) against ωB97M-V": {"on_each_member's_sign": {"agree": 2, "disagree": 0}, "on_each_pair's_order": {"agree": 1, "disagree": 0}, "mean_difference": -0.02, "mean_absolute_difference_as_percent_of_the_mean_size": 7.5, "mean_absolute_difference_in_changes_between_members_as_percent_of_their_mean_size": 7.5}, "r²SCAN-D4 against ωB97M-V": {"on_each_member's_sign": {"agree": 2, "disagree": 0}, "on_each_pair's_order": {"agree": 1, "disagree": 0}, "mean_difference": -0.015, "mean_absolute_difference_as_percent_of_the_mean_size": 10.4, "mean_absolute_difference_in_changes_between_members_as_percent_of_their_mean_size": 10.4}, "B2GP-PLYP-D3(BJ) against ωB97M-V": {"on_each_member's_sign": {"agree": 2, "disagree": 0}, "on_each_pair's_order": {"agree": 1, "disagree": 0}, "mean_difference": -0.075, "mean_absolute_difference_as_percent_of_the_mean_size": 14.2, "mean_absolute_difference_in_changes_between_members_as_percent_of_their_mean_size": 14.2}}}, {"quantity": "the peak of the total cross section for ionisation by electrons, in Å²", "methods_and_checks": ["The binary-encounter-Bethe (BEB) model, on PySCF's Hartree–Fock orbitals with its threshold moved to DFT's ionisation energy, or on G₀W₀'s levels from ωB97X-D3(BJ). Both have core potentials beyond Ne. On 1 measured peak cross section of a transition metal's compound, BEB on Hartree–Fock's levels is off by 0.30 Å² (2.0%), but that is too few to judge."], "members": [{"member": "HfF4(thf) (X = F)", "BEB on Hartree–Fock's levels": 16.9, "BEB on G₀W₀'s levels": 19.9}, {"member": "HfCl4(thf) (X = Cl)", "BEB on Hartree–Fock's levels": 26.2, "BEB on G₀W₀'s levels": 29.9}, {"member": "Hf(OMe)4(thf) (X = OMe, methoxo)", "BEB on Hartree–Fock's levels": 32.5, "BEB on G₀W₀'s levels": 37.7}], "agreement": {"BEB on G₀W₀'s levels against BEB on Hartree–Fock's levels": {"on_each_member's_sign": {"agree": 3, "disagree": 0}, "on_each_pair's_order": {"agree": 3, "disagree": 0}, "mean_difference": 3.97, "mean_absolute_difference_as_percent_of_the_mean_size": 15.7, "mean_absolute_difference_in_changes_between_members_as_percent_of_their_mean_size": 14.1}}}, {"quantity": "the mean static electronic polarisability, in Å³", "methods_and_checks": ["ωB97M-V without its VV10 term, in PySCF, with all electrons in x2c-TZVPPall and diffuse functions. The polarisability is the electronic part alone, from the dipole in small static fields. The check that follows covers only the members that are marked as within it. On 16 measured polarisabilities (of hydrides, halides, three metallocenes and OsO4), ωB97M-V is off by a mean of 0.31 Å³ (3.6%), which passes the limit of 6% that was set beforehand, as do its trends."], "members": [{"member": "HfF4(thf) (X = F)", "ωB97M-V": 12.6}, {"member": "HfCl4(thf) (X = Cl)", "ωB97M-V": 21.4}, {"member": "Hf(OMe)4(thf) (X = OMe, methoxo)", "ωB97M-V": 23.7}]}]}